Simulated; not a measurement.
{"property": "migration barrier of a dopant or an impurity", "host": "HfO2", "host_structure": "polar orthorhombic", "guest": "F", "defect": "interstitial F", "charge": -1, "unpaired_electrons": 0, "choice_of_charge": "A rough first look in r²SCAN tried the charges +1 and −1. This one was taken as the lowest of those over part of the gap. It needn't be the stable one at a given Fermi level.", "definition": "The highest point of the lowest path that was found on which the guest can travel without end in at least one direction, counted from the defect's lowest form (a form is a relaxed local minimum), at a fixed charge and spin. As for diffusion in equilibrium, the path needn't pass through that form, though a guest that starts there has to get out of it first. The guest may take a host atom's site while that atom stays beside it (within 3.3 Å for the lowest form, unless the path has a lower one, and about 4.7 Å on the way, or 0.3 Å more in the larger cell). It leaves out the energy to form the defect, and any trapping at others.", "method": "Plane-wave PAW DFT in our DFT code, on the host's r²SCAN lattice, with the supercell fixed and all atoms free. Forms were relaxed from many starts and joined by climbing-image elastic bands, in r²SCAN at 420 eV, in 96 sites with one mean-value k-point. The search then went on from its low forms and hops in 288 sites with the Γ point. In all it took 146 relaxations and 96 bands in r²SCAN. r²SCAN's barrier is from single points on the deciding structures, at 520 eV with one mean-value k-point. HSE06's adds to each of those the change from r²SCAN to HSE06 in the 96-site cell, where both relaxed the forms and the bands. HSE06 had no search of its own. The barrier has no spin polarisation. Single points at 420 eV, with the searches' k-points, then tested the lowest form and the highest saddle against r²SCAN's triplet and, if that lay under 2.5 eV above, against a start with opposite spins. Warnings about magnetism can come from those. A charged cell has a uniform background, and no correction, which would nearly cancel in a barrier. There is no zero-point, thermal, spin–orbit or added dispersion term.", "known_errors": "Against measured barriers of interstitials, r²SCAN missed 13 in covalent semiconductors, mostly silicon, by 0.11 eV on average (at worst 0.75 too low); 5 of H, Li and He in TiO₂, SnO₂ and In₂O₃ by 0.42 eV on average (at worst 1.15 too low); and 10 loosely measured ones, most in nitrides, by 0.43 eV on average (at worst 1.15 too low). HSE06 did about as well. None was of a halogen or in HfO₂, ZrO₂ or Al₂O₃, and a measured barrier can include trapping or be along a harder direction. The search can miss a lower form or path. A second one, with other random starts and twice the effort, moved 3 of 97 barriers by over 0.1 eV. VASP, on the same structures, came within 0.02 eV of 18 r²SCAN barriers of closed-shell defects in hosts with a gap, on average, and 0.11 at worst.", "migration_barrier_eV": {"r2SCAN": 0.84, "HSE06": 0.84}, "r2SCAN_barrier_is_for_travel": "along [1 0 0]", "directions": {"about": "These are r²SCAN's as relaxed, and those by extent count from form A. Directions and planes are in the conventional cell, and stand for their equivalents, which together may span more dimensions than one path does. All but the lowest had a lighter search, and so are upper bounds.", "r2SCAN_barriers_by_extent_of_travel_eV": {"along [1 0 0]": 0.85, "within the (0 1 0) plane": 1.33, "in all three dimensions": 2.57}}, "path": {"about": "Structures and energies here are r²SCAN's as relaxed, before the final single points, and energies count from form A. A letter stands for all of a form's copies by symmetry, and a hop may be taken either way. Up to five of the lowest forms are listed, with those on the path. Other atoms than those named may lie well off their sites.", "forms": {"A": {"r2SCAN_energy_eV": 0.0, "is": "F between the sites. Nearest to the guest are 2 Hf at 2.13 to 2.14 Å, 4 O at 2.30 to 2.40 Å and 1 Hf at 2.40 Å."}, "B": {"r2SCAN_energy_eV": 0.01, "is": "F between the sites. Nearest to the guest are 3 Hf at 2.15 to 2.28 Å, 5 O at 2.21 to 2.41 Å and 2 O at 2.62 to 2.63 Å."}, "C": {"r2SCAN_energy_eV": 0.37, "is": "F 0.8 Å from a site of O, with a displaced O atom 2.4 Å from it. Nearest to the guest are 2 Hf at 2.13 to 2.14 Å, 5 O at 2.40 to 2.62 Å and 1 Hf at 2.62 Å."}, "D": {"r2SCAN_energy_eV": 0.61, "is": "F 0.6 Å from a site of O, with a displaced O atom 2.4 Å from it. Nearest to the guest are 2 Hf at 2.12 to 2.21 Å, 4 O at 2.38 to 2.59 Å and 1 Hf at 2.50 Å."}, "E": {"r2SCAN_energy_eV": 0.93, "is": "F on a site of O, with a displaced O atom 2.8 Å from it. Nearest to the guest are 3 Hf at 2.13 to 2.36 Å and 1 O at 2.46 Å."}}, "hops": [{"hop": 1, "between": ["B", "A"], "largest_moves": "F by 2.3 Å and O by 1.1 Å", "r2SCAN_energies_along_it_eV": [0.01, 0.19, 0.65, 0.85, 0.66, 0.22, 0.0], "is_the_highest": true}, {"hop": 2, "between": ["B", "A"], "largest_moves": "F by 1.1 Å and O by 0.9 Å", "r2SCAN_energies_along_it_eV": [0.01, 0.17, 0.24, 0.12, 0.0]}], "a_sequence_of_hops_that_repeats": [1, 2], "at_the_highest_saddle": "Nearest to the guest are 3 Hf at 2.08 to 2.25 Å and 5 O at 2.26 to 2.58 Å."}, "r2SCAN_as_relaxed_by_sites_in_the_supercell_eV": {"96": 0.95, "288": 0.85, "96, for the larger cell's form and saddle": 0.89}, "structures": {"about": "The cells are the host's r²SCAN ones. The atoms are those within 4.5 Å of the guest, in Å from it, as r²SCAN relaxed them. The saddle needn't lie beside the lowest form.", "space_group": "Pca2_1 (29)", "conventional_cell_ang": [[5.246, 0.0, 0.0], [0.0, 5.03, 0.0], [0.0, 0.0, 5.059]], "supercell_ang": [[10.493, 0.0, 10.118], [10.493, 0.0, -10.118], [0.0, 15.091, -10.118]], "lowest_form": ["F 0.00 0.00 0.00", "Hf 0.82 0.83 1.78", "Hf 0.51 -1.78 -1.07", "O 0.12 -1.07 2.03", "O -0.87 2.12 0.35", "O -1.29 -0.79 -1.77", "Hf -2.04 0.90 -0.87", "O 1.51 -0.18 -1.86", "O 2.55 -0.07 0.93", "O -2.55 -0.06 0.99", "O -0.52 1.89 -2.16", "O 1.84 2.27 0.36", "O -0.75 -2.93 0.32", "Hf -1.81 -1.77 1.77", "O 1.85 -2.68 0.30", "Hf 3.08 0.94 -0.90", "Hf 0.47 3.28 -0.86", "O -0.61 1.86 2.91", "Hf 0.84 0.94 -3.48", "O 2.06 2.30 -2.17", "O -0.56 -3.15 -2.22", "O 1.36 0.09 3.75", "O 2.06 -2.77 -2.22", "O -3.42 2.27 0.37", "Hf -1.85 3.32 1.66", "O -3.86 -0.05 -1.58", "Hf 3.45 -1.76 1.61", "O -1.50 -0.91 3.82", "O 2.05 2.29 2.89", "O -0.05 -0.76 -4.21", "Hf -1.81 -1.76 -3.50", "O -3.39 -2.73 0.36", "O 4.00 -0.75 -1.61", "Hf 0.80 -4.02 1.61", "O -0.05 4.33 0.95", "O -3.14 2.28 -2.15", "Hf 0.42 -1.71 4.08", "O -0.67 -3.29 2.91", "O 2.06 -2.75 2.86"], "highest_saddle": ["F 0.00 0.00 0.00", "Hf -1.37 1.23 -0.96", "Hf 1.26 -1.56 -0.85", "Hf 0.94 1.05 1.76", "O 0.37 -0.29 -2.21", "O -1.00 0.35 2.02", "O 1.88 -0.66 1.16", "O -0.12 2.44 0.38", "O -0.09 -2.54 0.46", "O -2.15 -0.55 -1.53", "Hf -1.65 -1.57 1.83", "O -0.24 2.40 -2.19", "O 2.54 2.05 0.38", "O -2.70 2.05 0.35", "O -0.28 -2.70 -2.07", "O 3.02 -0.59 -1.53", "O -3.34 -0.59 1.00", "Hf 1.33 3.40 -0.87", "O 2.34 2.03 -2.17", "Hf 0.99 1.07 -3.54", "O 0.67 0.22 3.80", "O -0.16 2.58 2.94", "Hf -1.48 -1.49 -3.31", "O -0.19 -2.54 2.99", "O 2.55 -2.96 0.40", "O -2.70 -2.96 0.43", "Hf -1.62 3.41 1.67", "O -2.88 2.10 -2.19", "Hf 3.95 1.09 -0.87", "Hf -1.32 -3.96 -0.81", "Hf -3.89 -1.59 -0.84", "O 2.41 2.05 2.91", "O 2.35 -2.93 -2.13", "Hf 3.64 -1.61 1.69", "Hf 1.00 -3.92 1.68", "O -0.78 0.13 -4.32", "Hf -1.24 1.02 4.11", "O -2.15 -0.78 3.82"]}, "warnings_in_any_run_including_those_set_aside": {"cutoff_below_recommended": "The cutoff of 420 eV is below the recommended 500 eV.", "changed_orbitals": "An atom's p, d or f electrons moved to other orbitals or atoms between two SCF runs.", "neb_end_point": "The first end point is at least 0.052 eV higher than another geometry on the same side of the energy maximum, so the barrier from this end point is underestimated.", "lost_moment": "An atom or the cell lost its initial magnetic moment."}, "run_times": ["a first look at one charge, with several r²SCAN relaxations side by side, in our DFT code (97 atoms): 388 s on 16 vCPUs (AMD EPYC).", "a stretch of the search, which is many r²SCAN relaxations and elastic bands, in our DFT code, 4 runs (97 to 289 atoms): 4,943 to 6,762 s each on 16 vCPUs (AMD EPYC).", "r²SCAN single point, in our DFT code, 2 runs (97 atoms): 32 to 36 s each on 16 vCPUs (AMD EPYC).", "r²SCAN single point, at the higher cutoff and on the finer mesh, in our DFT code, 2 runs (289 atoms): 192 to 200 s each on 16 vCPUs (AMD EPYC).", "relaxations in r²SCAN and then in HSE06, in our DFT code (97 atoms): 127 s on 16 vCPUs (AMD EPYC).", "elastic bands in r²SCAN and then in HSE06, with their ends' relaxations, in our DFT code (97 atoms): 614 s on 16 vCPUs (AMD EPYC).", "HSE06 single point, in our DFT code (97 atoms): 81 s on 16 vCPUs (AMD EPYC).", "r²SCAN single points that test a closed shell against spin-polarised states, in our DFT code, 3 runs (97 to 289 atoms): 92 to 570 s each on 16 vCPUs (AMD EPYC)."]}